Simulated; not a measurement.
{"formula": "CaMnCuC", "space_group": "P4/nmm", "property": "electric field gradients and quadrupole couplings", "method": {"name": "r²SCAN", "program": "dft", "known_error": "In our tests on 74 crystals, none a known magnet or with a U, 83 quadrupole couplings lay typically 10% from the measured ones, but small ones can be far off, and in four salts with nearly degenerate d orbitals Fe's Mössbauer splittings were mostly 1.6 to 3 times too large."}, "notes": ["The gradients are for atoms at rest. Vzz is the tensor's principal value of largest size. A coupling is the size of eQVzz/h, for the isotope's tabulated quadrupole moment Q (Stone, IAEA, INDC(NDS)-0833, 2021).", "The gradients are those of the magnetic state, whose order, uneven filling of the orbitals or slight distortion can give a site a gradient or an asymmetry that the structure's symmetry forbids. Where it makes a site's atoms differ, the largest is given. An NQR line leaves out the hyperfine field of that order, which would split it.", "The remaining notes are on the crystal's structure and ground state.", "r²SCAN can give a metal moments that are too large, or that the real one lacks, and can choose the wrong order."], "caution": "Some of these results are doubtful; see the notes after them.", "values": {"sites": {"Ca": {"Vzz_1e21_V_per_m2": -4.11, "asymmetry": 0.0, "isotope": "43Ca", "quadrupole_coupling_size_MHz": 4.05, "highest_NQR_line_MHz": 0.869}, "Mn": {"Vzz_1e21_V_per_m2": 5.94, "asymmetry": 0.0, "isotope": "55Mn", "quadrupole_coupling_size_MHz": 47.4, "highest_NQR_line_MHz": 14.2}, "Cu": {"Vzz_1e21_V_per_m2": 6.19, "asymmetry": 0.0, "Vzz_axis": "along c", "isotope": "63Cu", "quadrupole_coupling_size_MHz": 32.9, "highest_NQR_line_MHz": 16.5}, "C": {"Vzz_1e21_V_per_m2": 0.63, "asymmetry": 0.0}}}, "structure": {"origin_choice": 2, "cell": {"a": 3.41, "c": 10.182}, "sites": [["Ca", "2c", 0.25, 0.25, 0.2531], ["Mn", "2a", 0.75, 0.25, 0], ["Cu", "2b", 0.75, 0.25, 0.5], ["C", "2c", 0.25, 0.25, 0.8982]], "relaxed_in": "r²SCAN", "starting_structure": "a calculated one from the Alexandria database"}, "ground_state": {"method": "r²SCAN", "program": "dft", "energy_above_hull_meV_per_atom": 152, "magnetic_order": "ferromagnetic", "kind_of_order_is_decided_in_this_method": false}, "notes_on_the_results": {"notes": ["By Löwdin's projections, Cu's d orbitals hold 9.78 electrons, and dxy + dx²−y² − (dxz + dyz)/2 − dz² is 0.00, with z along the axis of Vzz. These counts move charge from anions to cations, so they compare only between sites with like neighbours, and to about 0.03 electron. A positive imbalance makes Vzz more positive, but uneven p orbitals, which aren't counted, often outweigh it.", "At Ca, Mn and C, a coarser mesh of k-points may change the gradient by up to a quarter, or by 0.04 × 10²¹ V/m² where it is small.", "The remaining notes are on the crystal's structure and ground state.", "The magnetic order is undecided, since the lowest states are too close to rank with confidence."]}, "run_times": {"this_property": ["r²SCAN single point with electric field gradients, 2 runs (8 atoms, spin-polarised): 44 s (1,568 k-points) and 95 s (3,380 k-points) on 16 vCPUs (Intel Xeon).", "r²SCAN single point (8 atoms, 800 k-points, spin-polarised): 2.1 min on 4 vCPUs (Intel Xeon).", "Together these used 46 vCPU-minutes."]}}